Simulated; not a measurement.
{"material": "amorphous Ta₅₁Cu₂₇N₂₂", "nominal_atomic_percent": {"Cu": 27.0, "N": 22.0, "Ta": 51.0}, "how_its_cells_were_made": "The learned potential PET-MAD-S 1.6 cooled 6 melts of about 100 atoms (starting temperature 3800 to 4300 K) at 84 to 95 K/ps, with its pressure corrected to DFT's, to 45% of their starting temperature, and then to 300 K in a few ps. VASP, in r²SCAN at one k-point, without spin, then relaxed each glass's atoms and volume at 0 K. Springs keep nitrogen atoms from pairing while a cell is hot, so a real melt might lose that nitrogen as gas. So fast a quench leaves more disorder than a real glass has, and the composition may really crystallise or unmix.", "cell": "Number 3 of 6. One cell's values scatter about the glass's.", "atoms_in_the_cell": {"Cu": 27, "N": 22, "Ta": 51}, "structure": {"method": "A learned potential's quench, relaxed in r²SCAN by VASP.", "cubic_cell_side_angstrom": 11.139, "positions_angstrom": {"Cu": [[3.64, 7.38, 5.4], [3.18, 10.4, 6.47], [0.06, 1.65, 7.51], [9.64, 8.93, 0.42], [6.25, 10.08, 9.64], [7.64, 8.12, 10.53], [4.07, 10.14, 8.67], [1.68, 2.11, 9.26], [9.89, 5.76, 7.81], [10.37, 10.57, 8.39], [9.85, 3.18, 6.3], [4.67, 5.13, 10.21], [8.76, 1.16, 8.0], [6.48, 6.15, 0.41], [1.66, 11.04, 8.25], [7.16, 2.74, 8.48], [3.93, 6.68, 0.74], [8.57, 10.6, 10.1], [7.85, 4.43, 7.04], [9.59, 3.58, 8.6], [6.04, 0.72, 8.0], [5.29, 2.94, 9.74], [3.34, 3.62, 8.55], [6.37, 5.09, 8.69], [2.88, 0.11, 4.2], [3.74, 1.3, 7.79], [2.9, 3.56, 10.85]], "N": [[9.61, 0.33, 3.52], [9.74, 4.43, 3.45], [0.82, 8.18, 2.83], [6.85, 3.14, 1.22], [6.84, 0.26, 1.83], [1.38, 5.59, 3.94], [1.94, 6.21, 7.84], [3.77, 4.85, 2.79], [0.49, 8.2, 7.15], [6.27, 8.26, 2.84], [9.33, 7.63, 4.05], [5.6, 2.5, 4.81], [0.18, 10.78, 1.67], [6.25, 9.79, 5.23], [3.98, 9.36, 1.77], [8.92, 2.15, 0.25], [10.86, 9.77, 5.13], [9.02, 8.82, 8.01], [0.0, 5.39, 1.17], [1.46, 8.22, 9.96], [7.28, 5.97, 4.04], [2.62, 0.08, 0.53]], "Ta": [[9.47, 0.53, 1.4], [1.42, 1.77, 0.91], [4.95, 3.88, 1.29], [3.99, 0.91, 10.37], [10.58, 8.01, 9.13], [0.57, 1.1, 3.42], [7.77, 10.12, 6.89], [3.74, 2.59, 3.68], [1.6, 9.12, 5.06], [6.83, 1.31, 0.06], [8.15, 7.7, 2.16], [7.34, 8.07, 4.77], [0.79, 7.37, 0.62], [1.89, 4.56, 1.87], [4.04, 5.97, 7.53], [5.18, 0.45, 5.35], [10.32, 9.46, 3.16], [0.27, 4.4, 10.39], [3.2, 4.85, 4.93], [6.54, 2.09, 3.01], [5.28, 8.71, 6.86], [0.51, 3.75, 4.49], [7.42, 2.04, 5.86], [7.93, 3.85, 10.7], [1.96, 9.89, 2.2], [6.06, 5.79, 5.76], [5.2, 7.66, 9.57], [10.37, 1.64, 10.03], [7.55, 7.3, 7.84], [5.36, 6.22, 3.08], [1.09, 4.25, 7.52], [7.8, 4.71, 2.41], [10.21, 3.37, 1.49], [10.68, 6.31, 3.09], [4.43, 0.4, 1.97], [9.88, 0.31, 5.67], [1.08, 6.47, 5.94], [7.53, 10.82, 3.8], [2.33, 8.32, 8.02], [0.63, 10.36, 10.75], [4.91, 3.29, 6.55], [2.39, 6.09, 9.81], [3.21, 9.11, 10.92], [2.11, 1.94, 5.94], [9.37, 6.13, 0.16], [9.91, 8.27, 6.11], [9.15, 2.43, 3.81], [9.05, 5.57, 5.19], [5.99, 9.46, 1.09], [4.61, 9.12, 3.74], [2.56, 7.04, 3.05]]}}, "density": {"method": "The volume that VASP's r²SCAN gave after the learned potential's quench.", "known_error": "Against 31 measured amorphous metals it was 3% high on average, and its root-mean-square error in a change was 9%.", "g_per_cm3": 13.5}, "resistivity": {"method": "Calculated by the Kubo–Greenwood formula, in r²SCAN without spin, by our plane-wave PAW DFT code, at 500 eV on a shifted 3×3×3 mesh. The formula's delta function is broadened to a half-width of 0.1 eV at 1/e of its height. The conductivity is averaged over the axes. The structure is VASP's relaxed one, with no thermal motion, so the temperature enters only by the Fermi function. Spin–orbit coupling, localisation beyond the cell, and a real sample's impurities, voids and surfaces are left out.", "known_error": "It narrowly missed our bar on 93 measured amorphous metals with under 40% of Mn, Fe and Co. It was about 10% low on average, and the root-mean-square error of the logarithm was 26% (32% among films), against 53% for one constant. By a split made afterwards, the 71 that are based on transition metals give 21% against 28%, with 83% of clearly different pairs in the right order, where our bar is 85%. All ten that measure over 300 µΩ cm came out at 0.4 to 0.7 of that. Only one of the 93 held nitrogen, and none was a boride or phosphide of an early transition metal.", "cautions": ["Some of these results are doubtful; see the notes after them."], "at_300_k_microohm_cm": 204.0, "at_other_broadenings_microohm_cm": {"0.05 eV": 225.0, "0.2 eV": 195.0, "0.4 eV": 186.0}, "notes_on_the_results": {"cautions": ["In this cell, the program found no broadening at which the conductivity is level at 300 K.", "The ten checked alloys that were calculated at over 200 µΩ cm came out at 0.5 to 1.4 of their measured values, and mostly too low."]}}, "density_of_states": {"method": "Our sums over the same levels, in r²SCAN without spin, by our plane-wave PAW DFT code, each broadened by exp(−x²/s²) with s = 0.15 eV, and counting both spins.", "known_error": "It wasn't checked against measurements. A measured Sommerfeld coefficient is larger than the bare one, by the electrons' coupling to vibrations and spins.", "at_the_fermi_level_per_ev_and_atom": 0.45}, "run_times": ["r²SCAN ground state and Kubo–Greenwood sums in our DFT code (100 atoms): 262 s on 16 vCPUs (AMD EPYC)."]}